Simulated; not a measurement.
{"material": "amorphous Ga₀.₇Zr₀.₃O₁.₆₅ on GaN", "family": "amorphous insulators on GaN and silicon carbide", "design": {"channel": "GaN", "host": "Ga", "guest": "Zr", "share": 0.3, "nitrogen": 0}, "what": "band alignment of amorphous Ga₀.₇Zr₀.₃O₁.₆₅ on GaN(0001)", "method": "The line-up is the mean of 10 stacks in r²SCAN, and the insulator's edges are the median of 6 vibrating cells in dielectric-dependent PBE0. All were quenched with the learned potential PET-MAD. The channel's edges are HSE06's, with spin–orbit coupling. The code is our DFT code, but for the channel's lattice and spin–orbit shift and the permittivity, which are VASP's. The interfaces are abrupt, with no interlayer. A stack has a gap if r²SCAN gives it over 0.3 eV at its one k-point. The others are averaged in, and the barriers are unsound if they are the majority. The optical permittivity is from r²SCAN in VASP.", "check_against_measurements": {"summary": "Barriers for holes were compared with 18 photoemission values from three groups, mostly of simple oxides on GaN. A change of insulator within one group's values was 0.63 eV off, against 1.03 eV for predicting no change, but among the metal oxides alone it was hardly better than predicting no change. Barriers for electrons failed the same check (1.6 eV off, no better than no change), and oxynitrides, the interface's own dipole and the other properties are unchecked.", "properties": {"barrier for holes": {"bar": "missed, with an error in a change of 0.63 eV, where 0.5 was allowed and predicting no change gives 1.03", "least_change_taken_as_resolved": "0.65 eV"}}, "failed": {"barrier for electrons": "an error in a change of 1.63 eV, against a bar of 0.50 and 1.60 for predicting no change"}}, "known_limit": "Against 12 measured cases on GaN and SiC, ten of this method's conduction edges were within about 0.8 eV, as often high as low. MgO's was about 3 eV too low, and that of an oxide of Al and Ti 1.5 eV too high. So a change in the barrier for electrons between insulators was no better than predicting none.", "caveats": ["By our own rule, a cell is partly crystallised if its cations' strongest Bragg peak is over half a perfect crystal's. Glassy ones have 0.15 to 0.4 of it, and some lie between.", "The hybrid's gaps of these glasses can miss those of real films by about 2 eV either way. Silica's is 9.9 eV against a measured 8.9 (Afanas'ev and Stesmans, 2000), and MgO's barriers on GaN are 2.3 eV for holes and 0.1 for electrons, against a measured 1.2 and 2.8 (Supardan and colleagues, 2019)."], "against_photoemission": "This very pair wasn't compared. In the check's Ga₂O₃ on GaN, the insulator's conduction edge over the channel's valence edge is 0.38 eV below one group's measured value, and the barrier for holes is within 0.1 eV of one group's measured value. This design may miss by another amount.", "percent_of_stacks_with_a_gap": 100.0, "channel_gap_ev": 3.154, "values": {"electron_barrier_ev": 0.908, "hole_barrier_ev": 1.24, "insulator_gap_ev": 5.302, "density_g_cm3": 5.036, "optical_permittivity": 3.7}, "standard_errors_of_sampling": {"electron_barrier_ev": 0.087, "hole_barrier_ev": 0.079, "insulator_gap_ev": 0.097, "density_g_cm3": 0.093, "optical_permittivity": 0.071}, "partly_crystallised_but_counted_with_the_rest": {"stacks": "0 of 10", "cells_of_the_glass": "0 of 6"}, "definitions": "The barrier for holes is the channel's valence edge less the insulator's, and that for electrons is the insulator's conduction edge less the channel's. By our own rule, the glass's valence edge passes over one filled level for every 20 anions, which in oxides usually puts it 0.2 to 0.7 eV under the highest, and with nitrogen can put it further. Its conduction edge passes over up to as many empty levels that are spread over fewer than ten atoms.", "run_times": ["r²SCAN and HSE06 on the channel's crystal in our DFT code (4 atoms): 11 s on 16 vCPUs (Intel Xeon).", "melt, quench and vibrations of the glass with PET-MAD, 6 runs (114 atoms): 2,698 to 2,878 s each on 4 vCPUs (AMD EPYC).", "r²SCAN relaxation of the glass in our DFT code, 6 runs (114 atoms): 90 to 799 s each on 16 vCPUs (AMD EPYC, Intel Xeon).", "levels of the glass in our DFT code, once with HSE06 and twice with dielectric-dependent PBE0, 6 runs (114 atoms): 331 to 737 s each on 16 vCPUs (AMD EPYC, Intel Xeon).", "melt and quench of the insulator on the channel with PET-MAD, 10 runs (299 atoms): 1,353 to 1,959 s each on 16 vCPUs (AMD EPYC).", "r²SCAN relaxation of the stack in our DFT code, 10 runs (389 atoms): 362 to 1,018 s each on 16 vCPUs (Intel Xeon)."]}